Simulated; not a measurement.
{"formula": "Ca4AsNTe", "space_group": "Cmcm", "property": "orbital make-up of the electronic states", "method": {"name": "r²SCAN+rVV10, with Löwdin's projections of the states", "program": "our DFT code", "known_error": "In our tests on 61 crystals, our DFT code and VASP agreed within 0.05 eV on a centre and 1 point on a share nine times in ten, but another choice of orbitals often changes a share by 10 to 60% of itself, and typically moves a centre by 0.1 eV, or by 0.3 for an early metal's d and 0.7 for a metal's p."}, "notes": ["Our DFT code projects the states on free atoms' orbitals, made orthogonal by Löwdin's method, and our own script averages over energy, so counts and shares are approximate.", "A shell's centre is the mean energy of the middle 80% of its filled states, over all its element's atoms, and its marks are the means around their 10% and 90% points. Its count includes its share of the bonds, so a formally empty shell has one too.", "What a shell has below the lowest energy that is counted, as in the 2s bands of N, O and F, is left out, so its count can be short.", "Energies are from the valence-band top, and states are counted down to −12 eV, or −17 for As 4s and Te 5s. A shell may have gaps between its marks, so its centre is a mean and needn't be a level. Weight in a distant band can pull a mark far out, and the centre too.", "The shares of the highest filled and the lowest empty state are means over any states that are degenerate with them. Those within 0.3 eV can differ, since a flatter band nearby can outweigh that state.", "The rest of the states lies in shells that aren't named, such as most elements' outer s, or in no orbital, as between the atoms. Most metals' empty p shells aren't projected on, so their neighbours' counts and shares take in part of that weight.", "The empty d shell of Ca is projected on for the shares, and not for the counts.", "The d shell of Ca is wide enough to take in part of the neighbours' states, so its weight in the filled states can be too high.", "These states are calculated without spin–orbit coupling, which would split Te 5p.", "The remaining notes are on the crystal's structure and ground state.", "Without spin–orbit coupling, a narrow gap in r²SCAN+rVV10 of a compound of Sb, Te, Hg or Tl can be too wide as well as too narrow."], "structure": {"cell": {"a": 6.635, "b": 15.467, "c": 6.642}, "sites": [["Ca", "4c", 0, 0.0831, 0.25], ["Ca", "4c", 0, 0.4031, 0.25], ["Ca", "8d", 0.25, 0.25, 0], ["As", "4c", 0, 0.8872, 0.25], ["N", "4c", 0, 0.2505, 0.25], ["Te", "4c", 0, 0.6042, 0.25]], "relaxed_in": "r²SCAN+rVV10", "starting_structure": "a calculated one from the Alexandria database"}, "values": {"filled_shells": {"As 4s": {"electrons_per_atom": 1.8, "centre_eV": -9.47, "lower_mark_eV": -9.5, "upper_mark_eV": -9.3}, "As 4p": {"electrons_per_atom": 5.0, "centre_eV": -1.33, "lower_mark_eV": -2.3, "upper_mark_eV": -0.8}, "N 2p": {"electrons_per_atom": 4.9, "centre_eV": -1.51, "lower_mark_eV": -2.4, "upper_mark_eV": -0.7}, "Te 5s": {"electrons_per_atom": 1.8, "centre_eV": -11.54, "lower_mark_eV": -11.6, "upper_mark_eV": -11.4}, "Te 5p": {"electrons_per_atom": 5.3, "centre_eV": -3.23, "lower_mark_eV": -3.8, "upper_mark_eV": -1.9}}, "shares_within_0.3_eV_of_the_valence_band_top_percent": {"N 2p": 47, "As 4p": 34, "Ca 3d": 9, "Te 5p": 7, "the rest": 3}, "shares_within_0.3_eV_of_the_conduction_band_bottom_percent": {"Ca 3d": 85, "As 4p": 2, "Te 5p": 1, "the rest": 12}, "shares_of_the_highest_filled_state_percent": {"N 2p": 53, "As 4p": 34, "Te 5p": 8, "Ca 3d": 2, "the rest": 3}, "shares_of_the_lowest_empty_state_percent": {"Ca 3d": 88, "the rest": 12}}, "ground_state": {"method": "r²SCAN+rVV10", "program": "our DFT code", "energy_above_hull_meV_per_atom": 8, "magnetic_order": "none"}, "run_times": {"this_property": ["Our DFT code, r²SCAN+rVV10 single point with density of states, 2 runs (14 atoms, 4×4×4 k-mesh, 9×9×9 k-mesh for the density of states): 28 to 29 s each on 16 vCPUs (AMD EPYC).", "Of these, the runs added for the analysis of the shells (methods run: r²SCAN+rVV10) used 7.7 vCPU-minutes.", "Of these, the runs added for the analysis of the band edges (methods run: r²SCAN+rVV10) used 7.5 vCPU-minutes.", "A calculation may also rest on runs that weren't added for it."]}}